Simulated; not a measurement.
{"material": "amorphous SiO₂/largely crystalline HfO₂ with an oxide layer of 50% Mg and 50% Zr", "family": "dipole layers between amorphous silica and largely crystalline hafnia", "design": {"dopant": "Zr", "codopant": "Mg", "share": 50}, "added_cations_1e14_per_cm2": {"Mg": 3.63, "Zr": 3.63}, "method": "Learned potentials made this structure. NEP89 quenched the two films, and PET-MAD relaxed them, and then, with every mass set to 25 u, melted the middle of the stack at 5000 K, held it at 3200 K for 4.5 ps, cooled it to 1400 K in 9 ps and then to 100 K, and relaxed it. r²SCAN at 500 eV (PAW, Γ point, dipole correction) then relaxed it for up to 12 steps, towards 0.12 eV/Å. Atoms tagged 0 stayed where the potentials put them, and those tagged 2 moved as one body. The undoped stacks' and crystalline oxides' values were calculated beforehand in the DFT code, with the same PAW files. A threshold shift is the vacuum step of a blank, which is the same stack with a layer of HfO₂, less this stack's.", "check_against_measurements": "This method missed its check: for six elements, differences between mean shifts were 0.32 V off, where 0.25 was allowed and predicting no change gives 0.44. That supports a large change's direction, and not its size. The other quantities are unchecked. No measured shift was compared for Zr.", "limits": "There is no silicon channel, gate metal or fixed charge, and the layer was put at the interface by hand. The potentials have no explicit long-range electrostatics. PET-MAD's energies favour large dipoles more than r²SCAN's do, so it probably exaggerates differences between layers. The slab's free faces can set its gap. The melt's height is fixed by an assumed volume for each oxide, which the added thickness mostly repeats.", "note": "This is one small glass. Its step scatters from glass to glass by 0.6 to 1.2 V, depending on the layer, so only the mean of many is a prediction. A state's shares are as the DFT code divides it among the atoms, and another division would give other shares.", "zero_of_the_shifts": "The blank only adds HfO₂ to HfO₂, which should shift nothing, yet its vacuum step lies 0.26 ± 0.05 V from that of the stack with no layer, for an unknown cause. So the zero of these shifts is unsure by about that much, and those from the blank were mostly more negative than the measured ones. This layer's mean shift is negative from the blank and positive from the stack with no layer, so the calculation doesn't show which way it moves a threshold.", "threshold_shift_of_all_cells_V": {"mean": -0.186, "standard_error": 0.068, "cells": 127, "mean_from_the_stack_with_no_layer": 0.075}, "r2SCAN": {"vacuum_step_hafnia_less_silica_eV": -2.076, "slab_gap_eV": 4.048, "highest_filled_state_shares": {"O": 0.95, "Si": 0.02, "Hf": 0.0, "Zr": 0.02, "Mg": 0.02}, "lowest_empty_state_shares": {"O": 0.4, "Si": 0.0, "Hf": 0.6, "Zr": 0.0, "Mg": 0.0}, "threshold_shift_V": 0.374, "largest_force_left_eV_per_angstrom": 0.119, "dopants": {"Mg": {"effective_coordination_number": 3.81, "oxygen_bond_angstrom": 1.993, "share_of_its_oxygens_on_Si": 0.79, "share_of_its_oxygens_on_Hf": 0.21}, "Zr": {"effective_coordination_number": 4.96, "oxygen_bond_angstrom": 2.065, "share_of_its_oxygens_on_Si": 0.57, "share_of_its_oxygens_on_Hf": 0.38}}, "Si_O_Si_bridges": 40, "oxygens_on_one_Si": 16, "O_O_bonds": 0}, "structure_from_the_learned_potentials": {"cell_angstrom": [10.5, 10.5, 29.0], "elements": "O O O O O Si Si Si Si O Si Si O O O O O O O O Si Si O O Si Si O O O O Si O O Si Si O O Si O O Si Si Si Si O Si O O O O O O Si Si O O O Si O O O O O Si O O O O O Si O O Hf O Hf Hf Hf Hf O O O O O O O O O O O Hf O O O O O O O O O O O O O O Hf Hf Hf O O O O O Hf Hf Hf O O O O O Hf Hf Hf Hf Hf Hf O Hf O Hf Hf O O O O O Hf Hf O O Hf O O O O O O Zr O O Mg Mg O O Zr O O O O Mg Zr Mg Zr O", "tags": "01101001111001001110010101100011110000111111101110000111000000000011100122111121112121122122212112121221121221212121121212212222112211112122211211111111111111111111", "positions_angstrom": [[1.5, 6.109, 8.707], [9.69, 3.843, 16.844], [1.797, 0.306, 12.368], [9.453, 1.032, 5.38], [8.903, 0.466, 14.439], [4.208, 8.184, 6.385], [9.647, 2.476, 6.175], [9.257, 9.426, 14.107], [1.462, 0.185, 14.023], [3.844, 7.558, 12.63], [8.83, 4.356, 9.054], [3.072, 6.487, 8.574], [7.533, 4.379, 8.076], [1.484, 9.876, 16.431], [8.498, 3.562, 5.761], [2.8, 2.696, 7.699], [2.104, 1.472, 9.931], [3.18, 4.594, 14.076], [6.149, 7.738, 11.435], [9.347, 2.106, 7.738], [7.524, 4.675, 6.49], [9.8, 5.001, 15.648], [7.769, 8.031, 7.819], [2.573, 2.81, 12.201], [6.704, 9.218, 7.848], [10.443, 5.995, 8.528], [8.457, 8.793, 12.79], [3.265, 4.152, 5.615], [8.193, 6.123, 6.105], [9.105, 8.671, 5.579], [1.7, 1.682, 11.465], [5.836, 4.556, 14.182], [9.179, 0.678, 9.896], [6.553, 1.071, 12.322], [9.963, 10.041, 5.891], [0.976, 9.902, 5.372], [5.645, 8.907, 6.664], [2.952, 1.328, 8.564], [4.002, 9.798, 10.952], [5.74, 2.143, 13.317], [6.831, 8.518, 12.698], [4.68, 6.898, 11.381], [9.14, 1.908, 10.961], [6.206, 3.118, 14.692], [10.117, 4.474, 8.009], [2.338, 2.895, 6.142], [5.965, 1.073, 10.824], [3.799, 6.777, 10.012], [9.301, 5.824, 9.719], [3.351, 7.867, 7.738], [0.69, 3.065, 6.01], [9.98, 10.101, 7.514], [4.397, 5.188, 6.253], [5.09, 10.408, 10.025], [5.968, 9.263, 9.283], [6.36, 7.652, 13.995], [5.934, 4.643, 6.05], [2.359, 10.478, 5.987], [3.961, 5.355, 7.821], [3.424, 9.337, 5.565], [2.252, 0.192, 7.619], [2.692, 1.472, 5.392], [4.458, 0.77, 8.827], [8.807, 7.499, 6.712], [10.143, 7.243, 7.575], [4.354, 6.725, 5.638], [0.388, 9.46, 13.942], [10.31, 3.997, 14.469], [8.675, 3.267, 10.214], [9.003, 0.622, 8.295], [7.481, 0.161, 7.865], [4.897, 5.425, 11.981], [3.917, 4.746, 23.199], [5.067, 2.994, 23.624], [8.301, 8.253, 19.393], [5.446, 3.0, 18.123], [0.51, 6.597, 18.078], [0.392, 10.14, 18.048], [10.317, 3.004, 23.628], [4.229, 1.237, 17.844], [4.09, 6.425, 19.785], [1.528, 3.014, 20.04], [2.625, 3.002, 23.575], [9.701, 1.277, 17.362], [5.388, 4.746, 21.81], [6.802, 4.679, 17.959], [9.304, 6.207, 19.198], [5.386, 8.247, 21.808], [10.314, 10.003, 23.623], [5.496, 10.07, 18.204], [7.872, 10.002, 23.574], [7.914, 8.251, 21.616], [5.388, 1.249, 21.805], [4.965, 9.823, 16.233], [2.622, 9.999, 23.571], [4.1, 10.045, 19.724], [9.246, 3.012, 19.526], [2.666, 1.254, 21.616], [1.549, 9.948, 19.804], [2.664, 8.253, 21.611], [9.904, 8.333, 18.072], [5.064, 9.998, 23.62], [5.062, 6.496, 23.623], [4.26, 4.705, 17.933], [5.464, 6.362, 18.207], [1.252, 10.004, 22.098], [2.95, 1.257, 19.528], [7.915, 4.75, 21.618], [10.313, 6.5, 23.624], [7.093, 8.026, 17.777], [7.87, 6.504, 23.574], [0.277, 6.16, 16.157], [6.506, 2.998, 22.098], [8.088, 1.252, 19.477], [1.256, 3.004, 22.1], [6.826, 9.886, 19.865], [6.822, 6.497, 19.928], [7.917, 1.253, 21.617], [5.437, 6.541, 16.168], [7.874, 3.002, 23.575], [2.913, 4.725, 19.524], [3.915, 8.247, 23.196], [9.165, 8.251, 23.202], [8.0, 4.725, 19.54], [6.502, 6.498, 22.099], [9.168, 4.75, 23.202], [2.621, 6.503, 23.567], [3.92, 1.248, 23.199], [1.595, 1.449, 18.065], [0.346, 2.98, 18.318], [6.503, 9.999, 22.098], [0.137, 8.253, 21.812], [7.724, 2.817, 15.05], [6.711, 2.98, 19.94], [1.543, 6.534, 19.982], [4.065, 2.968, 19.688], [9.169, 1.253, 23.203], [3.048, 8.192, 19.598], [0.138, 1.257, 21.812], [2.666, 4.748, 21.614], [1.251, 6.502, 22.095], [3.019, 10.306, 14.459], [9.287, 10.171, 19.531], [0.136, 4.752, 21.81], [0.122, 2.132, 11.575], [8.089, 1.581, 12.149], [4.474, 8.223, 18.076], [4.41, 6.129, 14.197], [8.77, 8.584, 15.375], [3.007, 7.299, 15.077], [3.405, 9.426, 12.636], [4.3, 3.72, 12.631], [2.043, 7.886, 17.88], [6.786, 1.25, 17.98], [3.157, 8.733, 16.257], [5.259, 2.635, 15.931], [0.994, 1.642, 14.576], [6.257, 10.069, 12.898], [1.438, 4.683, 18.11], [1.592, 3.544, 13.807], [9.493, 2.077, 15.387], [4.192, 1.022, 15.749], [7.33, 7.278, 15.746], [8.351, 5.658, 15.422]]}, "structure_after_r2SCAN": {"cell_angstrom": [10.5, 10.5, 29.0], "elements": "O O O O O Si Si Si Si O Si Si O O O O O O O O Si Si O O Si Si O O O O Si O O Si Si O O Si O O Si Si Si Si O Si O O O O O O Si Si O O O Si O O O O O Si O O O O O Si O O Hf O Hf Hf Hf Hf O O O O O O O O O O O Hf O O O O O O O O O O O O O O Hf Hf Hf O O O O O Hf Hf Hf O O O O O Hf Hf Hf Hf Hf Hf O Hf O Hf Hf O O O O O Hf Hf O O Hf O O O O O O Zr O O Mg Mg O O Zr O O O O Mg Zr Mg Zr O", "tags": "01101001111001001110010101100011110000111111101110000111000000000011100122111121112121122122212112121221121221212121121212212222112211112122211211111111111111111111", "positions_angstrom": [[1.5, 6.109, 8.707], [9.512, 3.305, 16.862], [1.649, 0.011, 12.318], [9.453, 1.032, 5.38], [8.753, -0.02, 14.404], [4.208, 8.184, 6.385], [9.647, 2.476, 6.175], [9.174, 8.955, 14.057], [1.303, -0.198, 13.976], [3.772, 7.318, 12.668], [8.831, 4.336, 9.067], [3.072, 6.487, 8.574], [7.533, 4.379, 8.076], [1.151, 9.406, 16.303], [8.498, 3.562, 5.761], [2.8, 2.696, 7.699], [2.07, 1.394, 9.927], [2.996, 4.29, 14.088], [6.071, 7.408, 11.413], [9.347, 2.106, 7.738], [7.524, 4.675, 6.49], [9.589, 4.494, 15.687], [7.769, 8.031, 7.819], [2.544, 2.447, 12.31], [6.704, 9.218, 7.848], [10.439, 5.989, 8.531], [8.406, 8.321, 12.737], [3.265, 4.152, 5.615], [8.193, 6.123, 6.105], [9.105, 8.671, 5.579], [1.639, 1.434, 11.47], [5.634, 4.095, 14.167], [9.165, 0.639, 9.895], [6.556, 0.785, 12.32], [9.963, 10.041, 5.891], [0.976, 9.902, 5.372], [5.645, 8.907, 6.664], [2.952, 1.328, 8.564], [3.937, 9.71, 10.922], [5.656, 1.701, 13.378], [6.775, 8.161, 12.671], [4.588, 6.634, 11.418], [9.104, 1.842, 10.983], [6.061, 2.683, 14.726], [10.122, 4.461, 8.02], [2.338, 2.895, 6.142], [5.946, 0.916, 10.846], [3.746, 6.677, 10.039], [9.297, 5.809, 9.725], [3.351, 7.867, 7.738], [0.69, 3.065, 6.01], [9.98, 10.101, 7.514], [4.397, 5.188, 6.253], [5.037, 10.325, 10.004], [5.946, 9.201, 9.274], [6.274, 7.313, 13.982], [5.934, 4.643, 6.05], [2.359, 10.478, 5.987], [3.961, 5.355, 7.821], [3.424, 9.337, 5.565], [2.252, 0.192, 7.619], [2.692, 1.472, 5.392], [4.458, 0.77, 8.827], [8.807, 7.499, 6.712], [10.143, 7.243, 7.575], [4.354, 6.725, 5.638], [0.284, 9.042, 13.804], [10.094, 3.529, 14.481], [8.692, 3.23, 10.237], [9.003, 0.622, 8.295], [7.481, 0.161, 7.865], [4.722, 5.142, 12.002], [3.715, 4.142, 23.196], [4.865, 2.392, 23.621], [8.055, 7.687, 19.401], [5.238, 2.415, 18.129], [0.282, 6.056, 18.113], [0.182, 9.52, 18.029], [10.115, 2.401, 23.625], [4.012, 0.658, 17.817], [3.868, 5.857, 19.743], [1.325, 2.414, 20.04], [2.423, 2.399, 23.571], [9.477, 0.716, 17.376], [5.185, 4.143, 21.807], [6.577, 4.094, 17.958], [9.09, 5.615, 19.207], [5.184, 7.644, 21.804], [10.111, 9.4, 23.62], [5.296, 9.453, 18.174], [7.669, 9.399, 23.57], [7.711, 7.648, 21.613], [5.186, 0.646, 21.802], [4.767, 9.274, 16.2], [2.42, 9.396, 23.567], [3.901, 9.453, 19.702], [9.032, 2.437, 19.527], [2.464, 0.651, 21.612], [1.334, 9.372, 19.837], [2.462, 7.65, 21.608], [9.599, 7.745, 18.054], [4.862, 9.395, 23.617], [4.86, 5.893, 23.619], [4.039, 4.13, 17.909], [5.233, 5.785, 18.154], [1.05, 9.401, 22.094], [2.744, 0.667, 19.52], [7.713, 4.147, 21.615], [10.111, 5.897, 23.621], [6.826, 7.569, 17.775], [7.668, 5.901, 23.57], [0.105, 5.62, 16.198], [6.303, 2.395, 22.095], [7.888, 0.666, 19.455], [1.053, 2.401, 22.096], [6.611, 9.298, 19.874], [6.598, 5.921, 19.9], [7.715, 0.65, 21.614], [5.301, 6.033, 16.123], [7.672, 2.398, 23.572], [2.709, 4.142, 19.512], [3.712, 7.644, 23.193], [8.963, 7.648, 23.198], [7.778, 4.14, 19.531], [6.299, 5.895, 22.096], [8.966, 4.147, 23.199], [2.418, 5.9, 23.563], [3.718, 0.645, 23.196], [1.368, 0.839, 18.088], [0.135, 2.391, 18.333], [6.301, 9.396, 22.095], [-0.066, 7.65, 21.808], [7.57, 2.377, 15.114], [6.503, 2.387, 19.933], [1.342, 5.972, 19.965], [3.856, 2.387, 19.682], [8.966, 0.65, 23.199], [2.815, 7.635, 19.582], [-0.064, 0.654, 21.808], [2.464, 4.145, 21.61], [1.048, 5.899, 22.092], [2.852, 9.905, 14.428], [9.079, 9.588, 19.53], [-0.066, 4.149, 21.806], [0.092, 1.992, 11.618], [8.052, 1.438, 12.163], [4.176, 7.637, 18.005], [4.252, 5.767, 14.205], [8.714, 8.076, 15.318], [2.793, 6.849, 15.116], [3.269, 9.162, 12.535], [4.222, 3.391, 12.677], [1.68, 7.536, 17.901], [6.565, 0.646, 17.978], [2.869, 8.314, 16.232], [5.105, 2.154, 15.948], [0.819, 1.23, 14.575], [6.315, 9.746, 12.807], [1.209, 4.118, 18.147], [1.423, 3.194, 13.824], [9.326, 1.575, 15.394], [4.106, 0.511, 15.694], [7.183, 6.877, 15.741], [8.144, 5.192, 15.535]]}, "run_times": ["melt and quench of 2 cells with the learned potential PET-MAD, 64 runs (164 atoms): 2,145 to 4,724 s each on 4 vCPUs (AMD EPYC, Intel Xeon).", "r²SCAN relaxation, 127 runs (164 atoms): 98 to 1,416 s each on 16 vCPUs (AMD EPYC, Intel Xeon).", "HSE06 single point, 4 runs (164 atoms): 370 to 740 s each on 16 vCPUs (AMD EPYC, Intel Xeon)."]}